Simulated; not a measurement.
{"material": "amorphous Hf₆₂Ta₂₀La₁₈ oxide", "family": "optical oxide films and glasses", "design": {"base": "Hf", "second": "La", "second_percent": 18, "third": "Ta", "third_percent": 20, "fourth": null, "fourth_percent": 0}, "nominal_atomic_percent": {"Hf": 20.6, "La": 5.98, "O": 66.78, "Ta": 6.64}, "method": "One cell of this glass, which learned potentials quenched from the melt and DFT then relaxed. One cell's values scatter about the glass's. Springs kept the hot anions from pairing. So fast a quench leaves more disorder than a real glass has, and the composition may really crystallise or unmix. VASP then calculated the cells in r²SCAN+rVV10 at one k-point, without spin. A cell counts as relaxed if no force is over 0.15 eV/Å. A learned potential proposes how the ions follow a strain or a field, and directions in which it slides are pinned. That can leave one cell's modulus a fifth too high. The moduli are Voigt's averages, an upper bound. Neighbours are counted within 1.32 times the cation's usual distance to its three nearest anions, and their means are over the cations. The mean bond length averages each kind of bond's median. The formation energy is from the elements' crystals and molecules, whose runs had their own cutoff and k-meshes, with no correction. The electrons' responses are plain r²SCAN's. The spectrum is of independent electrons on a finer mesh, with the empty bands raised by HSE06's shift. Tauc's line is fitted where α is 30,000 to 200,000 per cm, and no gap is given where it ends well below the cells' lowest transitions. The index is at 633 nm, from ε∞ in a finite field, with that spectrum's dispersion.", "check_against_measurements": {"summary": "Against measurements on dense films and bulk glasses of oxides and oxynitrides, this method's mean error, and its root-mean-square error in a change, were: density 1% low and 5% (45 cases); Young's modulus 18% low and 21% (29 cases); index 1% high and 3% (34 cases); dielectric constant κ 3% low and 37% (76 cases); Tauc gap 13% low and 23% (31 cases, and 1 with no value). Over amorphous materials of all sorts, they were 1% high and 2% for 50 bond lengths, and 1% high and 13% for 53 coordination numbers. No formation energy or thermal conductivity was compared.", "properties": {"density": {"bar": "met", "least_change_taken_as_resolved": "12%"}, "Young's modulus": {"bar": "missed, with an error in a change of 21% (23% among films), against a bar of 11% and 64% for predicting no change", "least_change_taken_as_resolved": "26%"}, "refractive index": {"bar": "missed, with an error in a change of 4.1% among films, against a bar of 3.5% and 19% for predicting no change", "least_change_taken_as_resolved": "7%"}, "dielectric constant κ": {"bar": "missed, with an error in a change of 37% (45% among films), against a bar of 15% and 90% for predicting no change", "least_change_taken_as_resolved": "57%"}, "Tauc gap": {"bar": "missed, with an error in a change of 23%, against a bar of 9% and 39% for predicting no change", "least_change_taken_as_resolved": "26%"}, "mean bond length": {"bar": "missed, with an error in a change of 2.7% among films, against a bar of 2% and 22% for predicting no change", "least_change_taken_as_resolved": "4%"}, "mean coordination number": {"bar": "missed, with an error in a change of 13% (15% among films), against a bar of 10% and 69% for predicting no change", "least_change_taken_as_resolved": "17%"}}}, "atoms_in_the_cell": {"Hf": 20, "La": 6, "O": 64, "Ta": 6}, "density_g_per_cm3": 8.493, "youngs_modulus_gpa": 131.629, "mean_coordination": 6.531, "mean_bond_length_angstrom": 2.17, "formation_energy_ev_per_atom": -3.623, "bulk_modulus_gpa": 127.197, "shear_modulus_gpa": 49.577, "failures": [], "structure_from_the_learned_potential": {"cubic_cell_side_angstrom": 10.879, "positions_angstrom": {"Hf": [[8.291, 1.965, 3.491], [5.645, 7.738, 7.08], [9.445, 3.859, 8.209], [4.143, 6.575, 3.742], [0.505, 10.557, 2.698], [2.14, 8.274, 0.678], [5.883, 0.826, 1.037], [2.202, 2.875, 8.51], [0.616, 5.671, 10.544], [3.525, 5.984, 9.521], [0.35, 6.253, 3.011], [5.921, 3.959, 10.129], [5.336, 7.822, 0.953], [8.895, 4.798, 5.166], [2.698, 0.68, 0.201], [8.14, 9.505, 1.544], [10.663, 2.698, 0.719], [2.933, 8.97, 8.601], [5.226, 0.578, 8.734], [7.722, 6.439, 9.981]], "La": [[10.297, 0.423, 6.052], [10.561, 7.73, 7.847], [5.365, 4.052, 5.899], [2.812, 3.634, 2.084], [5.905, 10.411, 4.251], [1.363, 4.726, 5.938]], "O": [[7.94, 0.253, 5.528], [5.796, 6.508, 2.492], [2.233, 10.022, 1.648], [7.59, 10.61, 10.74], [2.587, 5.757, 0.388], [2.094, 2.635, 4.211], [9.931, 0.591, 3.714], [9.157, 2.594, 5.288], [0.478, 7.166, 1.16], [7.164, 0.228, 8.055], [7.43, 7.863, 0.537], [9.396, 6.702, 3.888], [4.84, 4.101, 0.963], [5.696, 2.12, 7.385], [6.603, 8.752, 5.672], [1.555, 7.441, 9.49], [7.641, 4.539, 9.166], [3.323, 1.216, 8.945], [1.952, 9.907, 10.078], [9.771, 9.95, 8.526], [1.651, 9.231, 7.059], [1.496, 10.66, 4.694], [9.288, 2.79, 2.048], [9.962, 5.345, 6.931], [0.504, 4.612, 1.52], [1.109, 7.054, 5.842], [3.579, 8.394, 4.751], [3.599, 7.704, 2.062], [7.315, 4.96, 0.767], [6.145, 1.947, 10.171], [0.406, 3.214, 7.622], [4.195, 0.534, 5.406], [10.734, 4.669, 4.276], [5.744, 9.625, 1.747], [4.754, 9.587, 7.865], [7.536, 4.306, 3.764], [7.663, 3.819, 6.702], [1.057, 1.374, 1.663], [4.02, 1.451, 1.574], [3.865, 8.069, 10.39], [4.655, 4.505, 3.593], [0.826, 8.408, 3.52], [10.301, 4.046, 10.049], [1.828, 4.953, 8.832], [3.785, 7.184, 7.878], [4.293, 4.138, 8.964], [3.151, 3.114, 6.584], [7.753, 8.775, 3.371], [7.689, 6.402, 5.784], [9.725, 6.584, 9.718], [4.95, 6.345, 5.641], [2.261, 5.784, 3.621], [10.067, 9.72, 1.478], [6.533, 2.56, 2.12], [1.855, 2.584, 10.543], [9.712, 8.826, 5.855], [9.83, 1.359, 10.358], [6.485, 2.106, 4.846], [4.644, 10.73, 10.539], [8.98, 1.837, 7.908], [7.434, 0.349, 2.493], [1.535, 1.128, 7.019], [7.105, 7.422, 8.353], [5.542, 6.174, 10.229]], "Ta": [[8.342, 7.95, 4.937], [7.411, 1.778, 6.553], [2.62, 1.444, 5.541], [6.299, 4.46, 2.278], [1.809, 8.669, 5.16], [8.703, 0.326, 9.291]]}}, "structure_relaxed_by_dft": {"cubic_cell_side_angstrom": 10.839, "positions_angstrom": {"Hf": [[8.26, 1.942, 3.488], [5.587, 7.737, 7.053], [9.401, 3.838, 8.167], [4.119, 6.553, 3.725], [0.528, 10.519, 2.698], [2.108, 8.234, 0.683], [5.876, 0.828, 1.029], [2.202, 2.862, 8.489], [0.599, 5.642, 10.494], [3.494, 5.993, 9.474], [0.335, 6.21, 2.986], [5.886, 3.943, 10.067], [5.306, 7.796, 0.941], [8.86, 4.79, 5.14], [2.696, 0.673, 0.221], [8.125, 9.467, 1.532], [10.622, 2.682, 0.715], [2.911, 8.993, 8.589], [5.215, 0.584, 8.694], [7.685, 6.414, 9.948]], "La": [[10.285, 0.409, 6.054], [10.545, 7.681, 7.802], [5.354, 4.044, 5.882], [2.794, 3.602, 2.086], [5.85, 10.344, 4.2], [1.358, 4.681, 5.893]], "O": [[7.912, 0.238, 5.47], [5.777, 6.491, 2.493], [2.263, 9.985, 1.67], [7.546, 10.559, 10.69], [2.568, 5.803, 0.393], [2.098, 2.623, 4.194], [9.92, 0.592, 3.72], [9.117, 2.576, 5.294], [0.435, 7.136, 1.152], [7.139, 0.217, 7.996], [7.393, 7.838, 0.534], [9.365, 6.665, 3.892], [4.819, 4.076, 0.946], [5.672, 2.129, 7.364], [6.572, 8.731, 5.65], [1.546, 7.433, 9.453], [7.611, 4.515, 9.13], [3.303, 1.191, 8.923], [1.901, 9.879, 10.076], [9.744, 9.885, 8.472], [1.63, 9.222, 7.034], [1.524, 10.634, 4.681], [9.251, 2.772, 2.044], [9.933, 5.325, 6.894], [0.502, 4.584, 1.507], [1.163, 7.01, 5.832], [3.604, 8.401, 4.721], [3.58, 7.673, 2.058], [7.294, 4.969, 0.761], [6.14, 1.938, 10.121], [0.405, 3.193, 7.592], [4.207, 0.524, 5.441], [10.686, 4.616, 4.235], [5.717, 9.595, 1.745], [4.735, 9.567, 7.829], [7.5, 4.278, 3.752], [7.632, 3.802, 6.68], [1.072, 1.372, 1.659], [4.016, 1.436, 1.596], [3.839, 8.07, 10.347], [4.635, 4.491, 3.576], [0.836, 8.376, 3.507], [10.253, 4.015, 10.006], [1.797, 4.946, 8.807], [3.736, 7.202, 7.85], [4.263, 4.136, 8.9], [3.147, 3.114, 6.568], [7.723, 8.73, 3.345], [7.633, 6.373, 5.765], [9.683, 6.548, 9.675], [4.884, 6.323, 5.639], [2.24, 5.753, 3.595], [10.054, 9.692, 1.463], [6.527, 2.546, 2.098], [1.873, 2.597, 10.526], [9.708, 8.795, 5.817], [9.811, 1.328, 10.321], [6.447, 2.093, 4.816], [4.634, 10.68, 10.494], [8.948, 1.814, 7.884], [7.427, 0.339, 2.472], [1.556, 1.118, 7.02], [7.038, 7.394, 8.328], [5.499, 6.147, 10.193]], "Ta": [[8.299, 7.931, 4.928], [7.382, 1.75, 6.519], [2.628, 1.434, 5.53], [6.268, 4.451, 2.264], [1.821, 8.644, 5.145], [8.679, 0.303, 9.251]]}}, "run_times": ["melt and quench on the learned potential PET-MAD-S 1.6 (with VASP's single points, to correct its pressure), 6 runs (96 to 102 atoms): 4,973 to 8,378 s each on 4 vCPUs (AMD EPYC).", "r²SCAN+rVV10 relaxation in VASP, 6 runs (96 to 102 atoms): 533 to 1,515 s each on 16 vCPUs (AMD EPYC).", "r²SCAN response to a field in VASP, 4 runs (97 to 102 atoms): 2,616 to 4,198 s each on 16 vCPUs (AMD EPYC).", "r²SCAN+rVV10 force constants in VASP, 4 runs (97 to 102 atoms): 882 to 1,344 s each on 16 vCPUs (AMD EPYC).", "r²SCAN+rVV10 elastic constants in VASP, 6 runs (96 to 102 atoms): 1,340 to 4,345 s each on 16 vCPUs (AMD EPYC, Intel Xeon).", "HSE06 levels in VASP, 4 runs (97 to 102 atoms): 430 to 584 s each on 16 vCPUs (AMD EPYC).", "r²SCAN optical spectrum in VASP, 4 runs (97 to 102 atoms): 733 to 1,508 s each on 16 vCPUs (AMD EPYC, Intel Xeon)."]}